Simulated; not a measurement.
{"formula": "RbPb", "space_group": "I4_1/acd", "property": "Bader charges", "method": {"name": "r²SCAN, with Bader's analysis of the density", "program": "our DFT code", "known_error": "In our tests on over 100 crystals, our DFT code's and VASP's mean charges of an element differed by 0.01 e in the median, and by about 0.3 e at most, in perchlorates, where our DFT code's match a calculation with all the electrons."}, "notes": ["A Bader charge is not an oxidation state: in a salt it's usually smaller, and in an alloy it also counts how the atoms share the space.", "Our own script averages the atoms' charges, and gives any maximum of the density on a bond between two like atoms of a non-metal or metalloid to those atoms.", "The values leave out spin–orbit coupling."], "caution": "The crystal's structure or ground state is in some doubt; see the notes after the results.", "structure": {"origin_choice": 2, "cell": {"a": 12.009, "c": 19.638}, "sites": [["Rb", "16e", 0.1363, 0, 0.25], ["Rb", "16f", 0.1215, 0.3715, 0.125], ["Pb", "32g", 0.062, 0.1365, 0.4313]], "relaxed_in": "r²SCAN", "starting_structure": "a measured one from the Crystallography Open Database"}, "values": {"mean_charges_e": {"Rb": 0.71, "Pb": -0.71}, "mean_basin_volumes_Å3": {"Rb": 34.7, "Pb": 53.6}}, "ground_state": {"method": "r²SCAN", "program": "our DFT code", "energy_above_hull_meV_per_atom": 0, "magnetic_order": "none"}, "notes_on_the_results": {"notes": ["The remaining notes are on the crystal's structure and ground state.", "Spin–orbit coupling narrows the gap in r²SCAN little, if at all. In our tests on such compounds of Pb, Bi or Po, that gap was typically 20 to 30% narrower than HSE06's, which may itself be too wide."]}, "run_times": {"this_property": ["Our DFT code, r²SCAN single point with Bader charges (32 atoms, 3×3×3 k-mesh): 24 s on 16 vCPUs (AMD EPYC)."]}}